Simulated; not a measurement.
{"title": "First ligand exchange, on hydroxylated β-Ga₂O₃(010), with 5.8 terminal OH and 5.8 bridging OH per nm²: InEt₃ binds at O–H and loses Et as C₂H₆", "sort": "first ligand exchange", "process": "Steps of this sort occur in a precursor's half-cycle of atomic layer deposition. These molecules and this surface are one of many combinations that were calculated for comparison, and need not be a working process.", "equation": "O–H* + InEt₃ → O–InEt₂* + C₂H₆", "notation": "A star marks what is bound to the surface. Et is ethyl.", "surface": "hydroxylated β-Ga₂O₃(010), with 5.8 terminal OH and 5.8 bridging OH per nm²", "molecules": ["InEt₃, triethylindium", "C₂H₆, ethane"], "series": [{"series": "on several surfaces: InEt₃ binds at X–H and loses Et as C₂H₆", "what_changes": "the surface", "here": "hydroxylated β-Ga₂O₃(010), with 5.8 terminal OH and 5.8 bridging OH per nm²"}, {"series": "on hydroxylated β-Ga₂O₃(010), with 5.8 terminal OH and 5.8 bridging OH per nm²: MEt₃ binds at O–H and loses Et as C₂H₆", "what_changes": "the central atom M", "here": "In"}, {"series": "on hydroxylated β-Ga₂O₃(010), with 5.8 terminal OH and 5.8 bridging OH per nm²: InL₃ binds at O–H and loses L as HL", "what_changes": "the ligand L", "here": "Et"}], "method": {"slab": "The slab was cut from the bulk crystal, with 6 planes, of which the lowest 2 are held. Water was split on it, at places that were sought with the learned potential PET-MAD and ranked in r²SCAN+rVV10. Its back has the same ending, which is held too. The cell has r²SCAN+rVV10's own lattice constants. For this record DFT relaxed all but the 64 held atoms of the slab's 168 (Ga₄₈H₃₂O₈₈), in a periodic cell of 11.59 by 12.21 Å at 104° (1.37 nm²) that is 30 Å high.", "dft": "Plane-wave PAW DFT in our DFT code, with a cutoff of 540 eV (around which the plane waves fade out), the Γ point alone, Gaussian smearing of 0.01 eV and a dipole correction. Each gas is one molecule in a box, at the same cutoff. Structures were converged on r²SCAN+rVV10's own forces, to 0.03 eV/Å unless a doubt says otherwise, by our optimiser, in which a learned potential only chooses the next point. Each energy is then a single point with a search for lower electronic states, magnetic ones included. The values in HSE06-D3(BJ), rev-vdW-DF2, RPBE and ωB97M-V are such single points on r²SCAN+rVV10's structures, and not those methods' own minima or saddles. RPBE has no dispersion term, so can put a state that dispersion binds, as it does a large adsorbed molecule, far too high.", "search": "Paths were searched with the potential PET-MAD (PET-MAD-S 1.6, learned from r²SCAN without spin), with D3(BJ) added. From 32 choices of reacting atoms it relaxed 218 poses with the bonds half made, tried to climb from 32 of them to saddles, and drove the bonds from 20 other starts, and found 45 paths, repeats included. The choices were of these sorts: at an OH bonded to one Ga, with that group's own hydrogen; at an OH bonded to one Ga, with the proton of a neighbour, an OH bonded to one Ga; at an OH bonded to one Ga, with the proton of a neighbour, an OH bonded to two Ga; at an OH bonded to two Ga, with that group's own hydrogen, from a start that also touches an OH bonded to one Ga; at an OH bonded to one Ga, with that group's own hydrogen, from a start that also touches an OH bonded to two Ga. A second learned potential made 192 further searches for saddles and relaxed 200 poses of the adsorbed gas. The path that is given began as the second potential's proposal. 10 of the lowest paths were then tried in DFT. The record gives one that runs downhill from the gas if there is one, and otherwise the lowest, preferring those without side reactions. Each saddle has a negative curvature in DFT, and was followed down on both sides. A lower path, or another reaction altogether, may exist. Any barrier between the gas and the path's start wasn't searched for in DFT.", "zero_point_terms": "They are harmonic, from the vibrations of 20 atoms at and around the reacting bonds, with all the others held. Each is for r²SCAN+rVV10's own states, and needn't suit a method whose value is between others. None is given for a value whose free molecule isn't wholly among those atoms.", "warnings": "The optimiser's points go through the program's interface for dynamics, which can warn of a trajectory's energy whenever the search jumps to an unrelated structure. A real change of electronic state at a given structure shows against its single point, and is then listed as a doubt."}, "known_errors": ["This sort of step missed our check against measurements. Against 4 measured apparent activation energies, of silanes with silica's OH and of water with Al–CH₃, with zero-point terms added, r²SCAN+rVV10 was off by 0.27 eV on average (31% of their mean size), and too low in 2. On the same structures the error was 0.26 eV (30%) in HSE06-D3(BJ), 0.28 eV (33%) in rev-vdW-DF2, 0.48 eV (56%) in RPBE. Of 5 differences over 0.3 eV between those cases, r²SCAN+rVV10 had the right sign in 3, and was off by 0.45 eV (55%) on average. One reference was measured in supercritical CO₂, and one is our slope through two measured rates. No barrier of a metal precursor, or on a nitride, was checked. As a rough test of energies, one molecule's ligand exchanges in r²SCAN+rVV10 released this share of a whole cycle's measured heat, which includes the film's condensation: 72% for Al₂O₃.", "In 97 random steps of this kind, searched with one potential, a second search with twice the tries found a path more than 0.1 eV lower, or one with no barrier, in 16, where barriers averaged 0.9 eV. Three slower ones hadn't ended, and neither search can find a mechanism that wasn't among its routes.", "On our structures, mostly of non-metals, VASP's single points repeated 133 of r²SCAN+rVV10's barriers to 0.008 eV on average (1% of their mean size), and 159 reaction energies to 0.012 eV (1%). A finer k-mesh moved such values by under 0.01 eV on average (under 1%), and by 0.17 eV at most.", "Energies are electronic ones, extrapolated to no smearing, with no zero-point, thermal or entropy terms and no spin–orbit coupling. They hold for this slab and coverage, and the slab's size wasn't varied for this case."], "reacting_bonds": {"site_and_mechanism": "at an OH bonded to two Ga, with that group's own hydrogen, from a start that also touches an OH bonded to one Ga", "bonds_to_form": ["H147–C171", "In169–O135"], "bonds_to_break": ["O135–H147", "In169–C171"], "pairs_that_the_search_drew_together": ["In169–O155"]}, "outcome": "One saddle was found on the path.", "values": [{"quantity": "barrier", "definition": "The energy of the saddle less that of the adsorbed complex. The path itself starts 0.19 eV above the latter, and no barrier between those two was calculated.", "eV": {"r²SCAN+rVV10": 0.51, "HSE06-D3(BJ)": 0.6, "rev-vdW-DF2": 0.53, "RPBE": 0.62, "ωB97M-V": 0.67}, "agreement": "The slab's 4 methods with dispersion span 0.16 eV, or 31% of r²SCAN+rVV10's value.", "zero_point_term_to_add_eV": {"r²SCAN+rVV10": -0.11}}, {"quantity": "saddle's energy from the gas", "definition": "The energy of the saddle less that of the reactants apart. It's negative where the saddle lies below the gas's level.", "eV": {"r²SCAN+rVV10": -0.82, "HSE06-D3(BJ)": -0.68, "rev-vdW-DF2": -0.52, "RPBE": 1.07, "ωB97M-V": -0.67}, "agreement": "The slab's 4 methods with dispersion agree on the sign, and span 0.30 eV, or 37% of r²SCAN+rVV10's value. RPBE, without dispersion, has the opposite sign to r²SCAN+rVV10."}, {"quantity": "reverse barrier", "definition": "The energy of the saddle less that of the path's end.", "eV": {"r²SCAN+rVV10": 1.62, "HSE06-D3(BJ)": 1.6, "rev-vdW-DF2": 1.5, "RPBE": 1.78, "ωB97M-V": 1.76}, "agreement": "The slab's 4 methods with dispersion span 0.26 eV, or 16% of r²SCAN+rVV10's value.", "zero_point_term_to_add_eV": {"r²SCAN+rVV10": -0.13}}, {"quantity": "largest rise", "definition": "Each method's own largest rise from one state to a later one, between the reactants and the products, among the states that it calculated. In r²SCAN+rVV10 it's from the adsorbed complex to the saddle.", "eV": {"r²SCAN+rVV10": 0.51, "HSE06-D3(BJ)": 0.6, "rev-vdW-DF2": 0.53, "RPBE": 1.07, "ωB97M-V": 0.67}, "agreement": "The slab's 4 methods with dispersion span 0.16 eV, or 31% of r²SCAN+rVV10's value.", "zero_point_term_to_add_eV": {"r²SCAN+rVV10": -0.11}}, {"quantity": "adsorption energy", "definition": "The energy of the adsorbed complex less that of the reactants apart. It's negative where the gas binds, before it reacts. Only places near the reacting sites were searched.", "eV": {"r²SCAN+rVV10": -1.34, "HSE06-D3(BJ)": -1.28, "rev-vdW-DF2": -1.05, "RPBE": 0.46, "ωB97M-V": -1.34}, "agreement": "The slab's 4 methods with dispersion agree on the sign, and span 0.29 eV, or 22% of r²SCAN+rVV10's value. RPBE, without dispersion, has the opposite sign to r²SCAN+rVV10."}, {"quantity": "reaction energy", "definition": "The energy of the products apart less that of the reactants apart. It's negative where the step releases energy. The surface after was relaxed from this path's end, and may not be in its lowest form.", "eV": {"r²SCAN+rVV10": -2.36, "HSE06-D3(BJ)": -2.2, "rev-vdW-DF2": -1.96, "RPBE": -0.98, "ωB97M-V": -2.31}, "agreement": "The slab's 4 methods with dispersion agree on the sign, and span 0.40 eV, or 17% of r²SCAN+rVV10's value. RPBE, without dispersion, has the same sign as r²SCAN+rVV10."}, {"quantity": "reaction energy to the lowest product found", "definition": "The same equation's energy, to the lowest product of a separate search over sites and conformers, which a learned potential proposed and DFT relaxed. No path to that product was calculated. This case's series take this value. Its route or site, before it relaxed: at an OH bonded to two Ga, with that group's own hydrogen, from a start that also touches an OH bonded to one Ga. In it O135 is bonded to Ga109, Ga127 and In169; O155 is bonded to H161, Ga127 and In169; In169 is bonded to C185, C178, O135, O153 and O155.", "eV": {"r²SCAN+rVV10": -2.62, "HSE06-D3(BJ)": -2.49, "rev-vdW-DF2": -2.24, "RPBE": -1.19, "ωB97M-V": -2.56}, "agreement": "The slab's 4 methods with dispersion agree on the sign, and span 0.38 eV, or 15% of r²SCAN+rVV10's value. RPBE, without dispersion, has the same sign as r²SCAN+rVV10."}, {"quantity": "reaction energy before anything leaves", "definition": "The energy of the path's end less that of the reactants apart.", "eV": {"r²SCAN+rVV10": -2.44, "HSE06-D3(BJ)": -2.28, "rev-vdW-DF2": -2.03, "RPBE": -0.7, "ωB97M-V": -2.43}, "agreement": "The slab's 4 methods with dispersion agree on the sign, and span 0.41 eV, or 17% of r²SCAN+rVV10's value. RPBE, without dispersion, has the same sign as r²SCAN+rVV10."}, {"quantity": "desorption energy of what leaves", "definition": "The energy of the products apart less that of the path's end. It includes the surface's relaxation afterwards, and no barrier to it was searched for.", "eV": {"r²SCAN+rVV10": 0.08, "HSE06-D3(BJ)": 0.09, "rev-vdW-DF2": 0.07, "RPBE": -0.28, "ωB97M-V": 0.12}, "agreement": "The slab's 4 methods with dispersion agree on the sign, and span 0.05 eV. RPBE, without dispersion, has the opposite sign to r²SCAN+rVV10.", "zero_point_term_to_add_eV": {"r²SCAN+rVV10": -0.04}}], "rate_constants": {"about": "log₁₀ of rates in s⁻¹ over one saddle at one site, by harmonic transition-state theory. Each takes its method's energies, and r²SCAN+rVV10's quantum vibrations of the atoms that the zero-point terms cover, with those under 50 cm⁻¹ raised to that. The spread is that of the methods with dispersion. It isn't the whole error, since tunnelling, other paths, anharmonic motion and the other atoms' entropy are left out. None is given where a barrier is too low for the theory, or from a molecule that the method binds by under 3kT. They haven't been checked against measurements, and aren't rates of growth or etching.", "tables": [{"of": "From the adsorbed complex over the saddle. The molecule can desorb instead, so this doesn't rank gases by how readily they react.", "rates": [{"celsius": 100, "log10_per_second": {"r²SCAN+rVV10": 6.6, "HSE06-D3(BJ)": 5.5, "rev-vdW-DF2": 6.4, "RPBE": null, "ωB97M-V": 4.5}, "spread_in_decades": 2.1}, {"celsius": 200, "log10_per_second": {"r²SCAN+rVV10": 7.8, "HSE06-D3(BJ)": 6.9, "rev-vdW-DF2": 7.6, "RPBE": null, "ωB97M-V": 6.1}, "spread_in_decades": 1.7}, {"celsius": 300, "log10_per_second": {"r²SCAN+rVV10": 8.5, "HSE06-D3(BJ)": 7.8, "rev-vdW-DF2": 8.4, "RPBE": null, "ωB97M-V": 7.1}, "spread_in_decades": 1.4}, {"celsius": 400, "log10_per_second": {"r²SCAN+rVV10": 9.1, "HSE06-D3(BJ)": 8.4, "rev-vdW-DF2": 8.9, "RPBE": null, "ωB97M-V": 7.9}, "spread_in_decades": 1.2}]}]}, "states": {"about": "All of these are r²SCAN+rVV10's, unless a key names another method. An atom's number is its place in the cell, and a bonded neighbour is any atom within about 1.3 times the sum of the covalent radii, which at a saddle can be a mere contact. Energies count from the surface before the step, with any arriving gas far away. An imaginary wavenumber is from DFT's curvature along a direction that the optimiser's model gave, so its size is a lower limit. Stiff vibrations are the harmonic ones above 1300 cm⁻¹, of the atoms around the reacting bonds alone. A slab's gap and edges are those of the whole thin slab at its k-points, surface states and underside included, so they aren't the material's own. Where a molecule has no bound empty level, its LUMO is a state of its box. The dipole is the whole cell's, and is positive where its positive end is on top.", "in_order": [{"state": "the surface before the step", "is": "a minimum", "lengths_Å": {"O135–H147": 0.99}, "stiff_vibrations_per_cm": [3320, 3829], "bonded_neighbours_Å": {"O135": "H147 0.99, Ga109 1.85, Ga127 1.94", "H147": "O135 0.99", "O155": "H161 0.96, Ga127 1.86"}, "bader_charges_e": {"O135": -1.29, "H147": 0.64, "O155": -1.25}, "gap_eV": {"r²SCAN+rVV10": 3.46, "HSE06-D3(BJ)": 4.69}, "band_edges_from_the_vacuum_eV": {"r²SCAN+rVV10": {"highest_filled": -6.92, "lowest_empty": -3.46}, "HSE06-D3(BJ)": {"highest_filled": -7.78, "lowest_empty": -3.09}}, "dipole_e_Å": -0.04}, {"state": "the arriving gas", "is": "a molecule of InC₆H₁₅", "lengths_Å": {"In169–C171": 2.19}, "bonded_neighbours_Å": {"In169": "C171 2.19, C185 2.19, C178 2.19", "C171": "H176 1.09, H175 1.09, C170 1.53, In169 2.19"}, "bader_charges_e": {"In169": 1.18, "C171": -0.32}, "homo_lumo_gap_eV": {"r²SCAN+rVV10": 4.12, "HSE06-D3(BJ)": 4.77}}, {"state": "the adsorbed complex", "is": "a minimum off the path, the lowest that was found with the gas whole, which may lie at another site", "energy_eV": -1.34, "lengths_Å": {"In169–C171": 2.2, "In169–O154": 2.35, "In169–H168": 2.76}, "bonded_neighbours_Å": {"O154": "H168 0.97, Ga126 1.89, In169 2.35", "H168": "O154 0.97", "In169": "C185 2.19, C171 2.20, C178 2.20, O154 2.35", "C171": "H176 1.09, H175 1.10, C170 1.53, In169 2.20"}, "bader_charges_e": {"O154": -1.28, "H168": 0.59, "In169": 1.27, "C171": -0.32, "sum over the atoms from the gas": -0.03}, "gap_eV": {"r²SCAN+rVV10": 1.27, "HSE06-D3(BJ)": 2.14}, "dipole_e_Å": -0.38, "other_bonds_since_the_reactants": "O154–In169 formed"}, {"state": "the path's start", "is": "a minimum", "energy_eV": -1.15, "lengths_Å": {"H147–C171": 2.23, "In169–O135": 3.34, "O135–H147": 0.97, "In169–C171": 2.25, "In169–O155": 2.38}}, {"state": "the saddle", "is": "a saddle", "energy_eV": -0.82, "lengths_Å": {"H147–C171": 1.48, "In169–O135": 3.12, "O135–H147": 1.21, "In169–C171": 2.4, "In169–O155": 2.26}, "angles_deg": {"O135–H147–C171": 166, "In169–C171–H147": 70, "H147–O135–In169": 41, "C171–In169–O135": 56}, "imaginary_wavenumber_per_cm": 1078, "bonded_neighbours_Å": {"O135": "H147 1.21, Ga109 1.84, Ga127 1.88", "H147": "O135 1.21", "O155": "H161 0.96, Ga127 1.93, In169 2.26", "In169": "C185 2.16, C178 2.18, C171 2.40, O155 2.26", "C171": "H175 1.09, H176 1.10, C170 1.53, In169 2.40"}, "bader_charges_e": {"O135": -1.28, "H147": 0.47, "O155": -1.26, "In169": 1.35, "C171": -0.39}, "gap_eV": {"r²SCAN+rVV10": 2.4, "HSE06-D3(BJ)": 3.28}, "dipole_e_Å": 0.05}, {"state": "the path's end", "is": "a minimum", "energy_eV": -2.44, "lengths_Å": {"H147–C171": 1.1, "In169–O135": 2.43, "O135–H147": 3.61, "In169–C171": 3.7, "In169–O155": 2.25}, "bonded_neighbours_Å": {"O135": "Ga109 1.82, Ga127 1.86, In169 2.43", "H147": "C171 1.10", "O155": "H161 0.96, Ga127 1.93, In169 2.25", "In169": "C178 2.18, C185 2.20, O155 2.25, O153 2.29, O135 2.43", "C171": "H176 1.09, H175 1.09, H147 1.10, C170 1.52"}, "bader_charges_e": {"O135": -1.3, "H147": -0.05, "O155": -1.27, "In169": 1.49, "C171": 0.02}, "gap_eV": {"r²SCAN+rVV10": 2.12, "HSE06-D3(BJ)": 3.0}, "dipole_e_Å": 0.11, "other_bonds_since_the_reactants": "O153–In169 formed"}, {"state": "the surface after the step", "is": "a minimum", "lengths_Å": {"In169–O135": 2.32, "In169–O155": 2.35}, "stiff_vibrations_per_cm": [1446, 1451, 2983, 3016, 3057, 3086, 3819], "bonded_neighbours_Å": {"O135": "Ga109 1.81, Ga127 1.88, In169 2.32", "O155": "H161 0.96, Ga127 1.89, In169 2.35", "In169": "C185 2.19, C178 2.19, O153 2.24, O135 2.32, O155 2.35"}, "bader_charges_e": {"O135": -1.31, "O155": -1.26, "In169": 1.51}, "gap_eV": {"r²SCAN+rVV10": 2.1, "HSE06-D3(BJ)": 2.97}, "band_edges_from_the_vacuum_eV": {"r²SCAN+rVV10": {"highest_filled": -5.41, "lowest_empty": -3.32}, "HSE06-D3(BJ)": {"highest_filled": -5.93, "lowest_empty": -2.96}}, "dipole_e_Å": 0.06, "other_bonds_since_the_reactants": "O153–In169 formed"}, {"state": "the leaving gas", "is": "a molecule of C₂H₆", "lengths_Å": {"H147–C171": 1.09}, "bonded_neighbours_Å": {"H147": "C171 1.09", "C171": "H147 1.09, H175 1.09, H176 1.09, C170 1.52"}, "bader_charges_e": {"H147": -0.02, "C171": 0.06}, "homo_lumo_gap_eV": {"r²SCAN+rVV10": 8.37, "HSE06-D3(BJ)": 8.77}}]}, "structures": {"about": "Positions in Å of the reacting groups and the atoms that hold them, with the vacuum along +z. The slab is periodic in its plane, so two bonded atoms may be printed a cell apart. The minima and saddles are r²SCAN+rVV10's.", "the path's start": "Ga109 5.85 4.83 14.10; Ga127 5.55 7.87 15.51; O135 5.87 5.96 15.57; H147 6.10 5.55 16.42; O153 3.78 4.18 17.27; O155 4.60 7.54 17.10; H161 4.18 8.32 17.49; In169 5.77 6.47 18.87; C170 8.07 4.50 19.13; C171 6.78 4.55 18.29; H172 8.58 3.53 19.07; H173 7.86 4.66 20.19; H174 8.77 5.28 18.83; H175 6.10 3.75 18.59; H176 7.02 4.33 17.24; C177 6.72 9.41 19.44; C178 7.24 8.12 18.82; H179 6.43 9.27 20.49; H180 7.46 10.22 19.42; H181 5.83 9.78 18.92; H182 8.16 7.79 19.32; H183 7.51 8.28 17.77; C184 2.76 6.87 19.60; C185 4.05 6.31 20.20; H186 2.84 7.95 19.41; H187 2.51 6.39 18.65; H188 1.91 6.74 20.27; H189 3.93 5.25 20.42; H190 4.28 6.80 21.15", "the saddle": "Ga109 5.84 4.93 14.21; Ga127 5.53 7.84 15.49; O135 5.88 6.01 15.70; H147 6.14 5.53 16.78; O153 3.42 4.12 17.36; O155 4.39 7.65 17.04; H161 3.82 8.40 17.24; In169 5.50 6.64 18.73; C170 7.75 4.68 18.79; C171 6.51 4.63 17.89; H172 8.20 3.68 18.91; H173 7.52 5.03 19.80; H174 8.51 5.36 18.40; H175 5.71 4.04 18.36; H176 6.74 4.02 17.00; C177 6.73 9.41 19.33; C178 7.14 8.07 18.71; H179 6.45 9.29 20.38; H180 7.54 10.14 19.28; H181 5.87 9.84 18.81; H182 8.00 7.64 19.23; H183 7.44 8.19 17.67; C184 2.51 6.60 19.50; C185 3.85 6.07 20.02; H186 2.50 7.69 19.42; H187 2.28 6.19 18.51; H188 1.69 6.32 20.16; H189 3.84 4.98 20.06; H190 4.05 6.44 21.03", "the path's end": "Ga109 5.86 4.96 14.24; Ga127 5.52 7.80 15.49; O135 5.77 5.98 15.74; H147 6.99 3.44 18.00; O153 4.18 4.05 17.12; O155 4.40 7.67 17.05; H161 4.12 8.46 17.53; In169 5.21 5.84 18.10; C170 7.09 3.29 20.17; C171 6.99 2.67 18.78; H172 7.09 2.52 20.94; H173 6.25 3.95 20.37; H174 8.00 3.88 20.28; H175 6.07 2.09 18.67; H176 7.83 1.99 18.57; C177 7.44 7.06 19.87; C178 7.27 6.40 18.51; H179 7.18 6.39 20.69; H180 8.47 7.39 20.04; H181 6.80 7.94 19.97; H182 7.95 5.55 18.39; H183 7.53 7.10 17.71; C184 2.18 6.03 19.00; C185 3.57 5.77 19.57; H186 2.11 7.00 18.51; H187 1.90 5.28 18.26; H188 1.40 6.01 19.78; H189 3.61 4.80 20.08; H190 3.81 6.51 20.35"}, "run_times": ["search for the step's paths with the learned potential PET-MAD and D3(BJ) (190 atoms): 8,550 s on 16 vCPUs (AMD EPYC).", "first guesses at the step's saddles with the learned potential PET-MAD and D3(BJ) (190 atoms): 786 s on 16 vCPUs (AMD EPYC).", "searches for saddles and their ends with a learned potential, and not DFT, 3 runs (190 atoms): 44 to 176 s each on one shared H100.", "turning groups about their bonds, with no energies: 3 s on 4 vCPUs (AMD EPYC).", "relaxations with a learned potential, and not DFT, 2 runs (182 to 190 atoms): 41 to 70 s each on one shared H100.", "checks of the proposed structures with the learned potential PET-MAD and D3(BJ), 2 runs (190 atoms): 62 to 221 s each on 8 vCPUs (AMD EPYC, Intel Xeon).", "r²SCAN+rVV10 relaxation in our DFT code, with the learned potential PET-MAD choosing the steps, 11 runs (168 to 190 atoms): 45 to 375 s each on 16 vCPUs (AMD EPYC, Intel Xeon).", "r²SCAN+rVV10 single point in our DFT code, with a search for lower electronic states, 14 runs (168 to 190 atoms): 83 to 205 s each on 16 vCPUs (AMD EPYC, Intel Xeon).", "r²SCAN+rVV10 relaxation of a molecule in our DFT code, with the learned potential PET-MAD choosing the steps, 3 runs (8 to 22 atoms): 28 to 57 s each on 8 vCPUs (AMD EPYC).", "r²SCAN+rVV10 single point of a molecule in our DFT code, with a search for lower electronic states, 3 runs (8 to 22 atoms): 21 to 46 s each on 8 vCPUs (AMD EPYC).", "r²SCAN+rVV10 search for saddles and their ends in our DFT code, with the learned potential PET-MAD choosing the steps (190 atoms): 12,094 s on 16 vCPUs (Intel Xeon).", "search for the lowest product with the learned potential PET-MAD and D3(BJ) (190 atoms): 737 s on 16 vCPUs (Intel Xeon).", "rev-vdW-DF2 single point in our DFT code, with a search for lower electronic states, 2 runs (168 to 182 atoms): 69 to 81 s each on 16 vCPUs (AMD EPYC, Intel Xeon 6975P-C).", "RPBE single point in our DFT code, with a search for lower electronic states, 2 runs (168 to 182 atoms): 55 to 128 s each on 16 vCPUs (AMD EPYC, Intel Xeon).", "HSE06-D3(BJ) single point in our DFT code, with a search for lower electronic states (182 atoms): 30 s on one H100.", "ωB97M-V single point in our DFT code, with a search for lower electronic states (182 atoms): 40 s on one H100.", "rev-vdW-DF2 single point of a molecule in our DFT code, with a search for lower electronic states, 2 runs (8 to 22 atoms): 12 to 43 s each on 8 vCPUs (AMD EPYC).", "RPBE single point of a molecule in our DFT code, with a search for lower electronic states, 2 runs (8 to 22 atoms): 7 to 26 s each on 8 vCPUs (AMD EPYC).", "HSE06-D3(BJ) single point of a molecule in our DFT code, with a search for lower electronic states (22 atoms): 82 s on 16 vCPUs (Intel Xeon).", "ωB97M-V single point of a molecule in our DFT code, with a search for lower electronic states (22 atoms): 27 s on one H100.", "HSE06-D3(BJ) single point of a molecule in our DFT code, with a search for lower electronic states (8 atoms): 20 s on 8 vCPUs (AMD EPYC).", "ωB97M-V single point of a molecule in our DFT code, with a search for lower electronic states (8 atoms): 33 s on 8 vCPUs (AMD EPYC).", "HSE06-D3(BJ) single point in our DFT code, with a search for lower electronic states (168 atoms): 19 s on one H200.", "ωB97M-V single point in our DFT code, with a search for lower electronic states (168 atoms): 32 s on one H200.", "rev-vdW-DF2 single points on 4 structures in our DFT code, with a search for lower electronic states (190 atoms): 333 s on 16 vCPUs (AMD EPYC).", "RPBE single points on 4 structures in our DFT code, with a search for lower electronic states (190 atoms): 310 s on 16 vCPUs (Intel Xeon).", "HSE06-D3(BJ) single points on 4 structures in our DFT code, with a search for lower electronic states (190 atoms): 110 s on one H100.", "ωB97M-V single points on 4 structures in our DFT code, with a search for lower electronic states (190 atoms): 180 s on one H100.", "r²SCAN+rVV10 force constants by finite differences in our DFT code, 5 runs (168 to 190 atoms): 473 to 1,559 s each on 16 vCPUs (AMD EPYC).", "r²SCAN+rVV10 force constants by finite differences in our DFT code, 2 runs (8 to 22 atoms): 101 to 753 s each on 8 vCPUs (AMD EPYC)."]}